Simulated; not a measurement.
{"formula": "KCu2NbSe4", "space_group": "Ama2", "property": "point defect", "of": {"defect": "N on Se's site", "site": ["Se", "4b", 0.25, 0.4972, 0.4972]}, "method": {"name": "r²SCAN+rVV10 supercell at one k-point, searched from several starting structures in PBEsol, corrected for its size, and set against HSE06's band edges", "program": "VASP 6.6.1, with our DFT code for the band edges and the permittivity, and pydefect 0.10.1 for the correction", "known_error": "Twenty-four acceptors' levels were 0.26 eV from measured ones on average, and mostly too deep; formation energies were 0.5 eV off for Schottky and Frenkel pairs, nearly all in halides, and a like calculation of neutral oxygen vacancies was 0.8 eV off."}, "notes": ["N₂ is taken as no richer than at 1000 K and 1 bar, and all else is at 0 K.", "The remaining notes are on the crystal's structure and ground state.", "r²SCAN+rVV10 puts Cu's and Ag's filled d levels too high, so such a compound's gap is typically 0.6 to 1.1 eV too narrow, and can close."], "caution": "Some of these results are doubtful; see the notes after them.", "structure": {"cell": {"a": 7.62, "b": 18.814, "c": 5.639}, "sites": [["K", "4b", 0.25, 0.1822, 0], ["Cu", "4a", 0, 0, 0.2634], ["Cu", "4b", 0.25, 0.3929, 0.2453], ["Nb", "4b", 0.25, 0.3895, 0.7454], ["Se", "4b", 0.25, 0.2868, 0.4904], ["Se", "4b", 0.25, 0.4972, 0.4972], ["Se", "8c", 0.0089, 0.1076, 0.4964]], "relaxed_in": "r²SCAN+rVV10", "starting_structure": "a measured one from the Crystallography Open Database"}, "values": {"host_band_gap_eV": 2.21, "stable_charges": [1, 0, -1], "transition_levels": [{"charges": "+1/0", "above_valence_band_eV": 0.23, "below_conduction_band_eV": 1.99}, {"charges": "0/-1", "above_valence_band_eV": 0.72, "below_conduction_band_eV": 1.49}], "formation_energy_with_fermi_level_at_valence_band_top_eV": {"+1": 2.17, "0": 2.4, "-1": 3.12}, "formation_energy_with_fermi_level_in_mid_gap_eV": 2.01, "growth_for_these_energies": {"favours_the_defect": "most", "chemical_potentials_from_elements_at_0_K_eV": {"N": -1.03, "Se": -0.73}, "in_equilibrium_with": ["elemental Cu", "N₂ gas at 1000 K and 1 bar", "solid K₃Cu₃Nb₂Se₈ from the Materials Project", "solid NbN from the Materials Project"]}, "unpaired_electrons": {"+1": 2, "0": 1, "-1": 0}}, "ground_state": {"method": "r²SCAN+rVV10", "program": "our DFT code", "energy_above_hull_meV_per_atom": 0, "magnetic_order": "none"}, "notes_on_the_results": {"notes": ["Charges from +1 to −1 were calculated, in a supercell of 48 atoms whose images lie 9.5 Å apart. There, at one mean-value k-point, away from Γ, VASP relaxed twelve defect structures with PBEsol, and then, with r²SCAN+rVV10, the best at each charge that the defect held. A relaxation stops, often at its first step in the second functional, once it is predicted to gain under 4 meV more in the first or 8 meV in the second, and that gain is counted. One that runs out of steps may have up to 50 meV left. The size correction (after Kumagai and Oba) uses a static permittivity of 8.4 to 14.1 by axis. Of three sites it is on the one that is lowest at a charge of −1, by 0.00 and 0.01 eV in PBEsol. Its other charges were started only there, and on another site its levels may differ.", "Aligned by the mean electrostatic potential, HSE06's valence-band top lies 0.42 eV below r²SCAN+rVV10's, and its conduction-band bottom 0.21 eV above r²SCAN+rVV10's, whose gap is 1.59 eV with the supercell's settings. Unless it is said below, a deep level stays put while those edges move, so its depth changes by that edge's shift.", "At a charge of −1, it has 1 Nb at 1.89 Å and 3 Cu at 2.02 Å, where Se had 3 Cu at 2.42 Å and 1 Nb at 2.46 Å, and lies 0.6 Å off the site. At a charge of 0, with one unpaired electron and 60% of the atoms' spin on three Cu, one N and one Se, it has 1 Nb at 1.91 Å and 3 Cu at 1.98 to 2.01 Å, where Se had 3 Cu at 2.42 Å and 1 Nb at 2.46 Å, and lies 0.6 Å off the site. At a charge of +1, with two unpaired electrons and 60% of the atoms' spin on three Cu, one N and three Se, it has 1 Nb at 1.91 Å and 3 Cu at 1.98 Å, where Se had 3 Cu at 2.42 Å and 1 Nb at 2.46 Å, and lies 0.7 Å off the site.", "The following capture's numbers are only for information, and aren't settled, since its level may in truth be shallow. At a charge of 0 the defect can capture an electron from the conduction-band bottom, which frees 1.49 eV. The atoms then move, by 2.5 amu^½ Å in mass-weighted distance, and give 0.15 eV to phonons, so the emission peaks at 1.34 eV. Of that relaxation, 0.09 eV is the correction for the cell's size, mostly for the ions' polarisation beyond it. The motion and its forces are only those within the cell. They relax too little within the cell for the phonons' energy to be told from noise, but by a classical estimate the band is 0.21 eV wide at half its height at 300 K. As it came, that energy is 28 meV, for a Huang–Rhys factor of 5.4, which is only for information. The two states' parabolas cross 3.0 eV up, which is the classical barrier to capture without light. Any error in HSE06's gap passes into these energies.", "The level (+1/0) lies inside r²SCAN's own valence band, and would leave the gap if it moved with that edge to HSE06's. The depth of the level (0/−1) is nearly all the valence-band top's move to HSE06's and the size correction, so it may in truth be shallow. Each charge's spin was chosen at a k-point that splits degenerate levels, and in PBEsol unless another came close there, so a higher one may be the true one. Only the nearest neighbours are listed, so longer bonds may be left out."]}, "run_times": {"this_property": ["Our DFT code, r²SCAN single point, 2 runs (16 atoms): 21 s (24 k-points) and 43 s (120 k-points) on 4 vCPUs (AMD EPYC).", "Our DFT code, r²SCAN single point with band energies (16 atoms, 24 k-points, bands at 50 k-points): 20 s on 16 vCPUs (AMD EPYC).", "Our DFT code, r²SCAN single point with band energies (16 atoms, 24 k-points, bands at 18 k-points): 38 s on 4 vCPUs (AMD EPYC).", "Our DFT code, HSE06 single point with band energies (16 atoms, 36 k-points, bands at 3 k-points): 4.2 min on 16 vCPUs (AMD EPYC).", "Our DFT code, r²SCAN single point with band energies (16 atoms, 48 k-points, bands at 4 k-points): 33 s on 4 vCPUs (Intel Xeon).", "Our DFT code, r²SCAN DFPT Γ-point phonons, permittivity and Born charges with their ground state (16 atoms, 48 k-points, further k-points of its own for the field's response): 1.9 min on 16 vCPUs (AMD EPYC).", "Our DFT code, r²SCAN DFPT Γ-point phonons with their ground state (16 atoms, 162 k-points): 2.4 min on 16 vCPUs (AMD EPYC).", "pydefect, finite-size charge corrections, 19 runs: 3 to 4 s each on 4 vCPUs (AMD EPYC), summing to 59 s.", "Its runs, timed or not, include those on the perfect crystal, and any on an element, but not those behind its hull of competing phases."]}}